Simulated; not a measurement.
{"property": "hyperfine couplings of a paramagnetic defect, as ESR and ENDOR would see them", "host": "4H-SiC", "formula": "SiC", "defect": "a vacancy of C next to a vacancy of Si", "symbol": "v_C–v_Si", "charge": 1, "spin_S": "3/2", "lies_on": "the hexagonal site of C and the hexagonal site of Si", "method": "Every coupling is calculated by DFT, and not measured, in the plane-wave PAW program VASP 6.6.1 (a patched build), with the tensors as in Szász, Hornos, Marsman and Gali (Phys. Rev. B 88, 075202). Each is under its method's name: the screened hybrid HSE06; DD-PBE0, an unscreened hybrid with a share of 1/ε∞ = 0.151 of exact exchange (with ε∞ from r²SCAN in our DFT code); the meta-GGA r²SCAN; or the GGA PBEsol. With less exact exchange a trapped carrier tends to spread further. The cell has 160 sites, on r²SCAN's lattice from our DFT code, with the Γ point alone, a cutoff of 400 eV and the PAW files C and Si_GW. The starting structure and the spin came from an earlier search over sites, shapes and spins, in r²SCAN and HSE06 in our DFT code. HSE06 relaxed it at that spin, aiming at forces under 0.05 eV/Å. Each method was then made self-consistent at that one structure and spin, from HSE06's orbitals. To show the one k-point's error, which is probably smaller in the hybrids, PBEsol was also run on a 2×2×2 Monkhorst–Pack mesh. The contact term includes VASP's perturbative term for the core's polarisation at C, which VASP finds with a GGA's potential in every method. It leaves out the frozen core's polarisation at Si. The calculation is scalar-relativistic, with no spin–orbit coupling, and so has no g shift and no orbital term. It has no vibrations either. Nuclear spins, moments and abundances are from EasySpin's table, after Stone (IAEA INDC(NDS)-0658 and 0650).", "lab_check": "For nuclei other than transition-metal guests' own, the method passed its check against 73 measured couplings of 45 centres: HSE06's median error in a coupling's size was 7%, with 65 within 30%. DD-PBE0's was 7%, r²SCAN's 10% and PBEsol's 19%. HSE06's median error in 16 measured quadrupole couplings' sizes was 8%, and 58 of 71 centres had the point group of their source's model. Signs weren't checked, and many of the measured values were read from abstracts or from others' tables. Another 8 measured centres have no finished calculation.", "known_error": "In tests in HSE06 on a few centres, the largest coupling of the atom with the most spin changed by up to 7% in a cell twice as large (5 centres, in SiC, AlN, Si₃N₄ and HfO₂), by up to 3% with a higher cutoff and finer grids (9 centres), and by under 1% when relaxed further (10). In the first two of those tests, weaker couplings changed by up to 11% and 6%. All of those were at the Γ point. For five more centres in smaller cells of InGaZnO₄, In₂O₃ and ZnO, three of them at a mean-value point, the higher cutoff and finer grids changed none by over 4%. In narrower gaps the spin reaches further, and the errors are larger: for Se⁺ in Si, in PBEsol, 512 sites on a mesh changed the nearest Si's coupling by about 20%, and a weaker one by over a factor of two. Each PAW file was tested on a few small radicals or free ions, against all-electron X2C in PySCF in the same functional, with the coupling's operator by our own code. Each isotope below has VASP's error in a for the worst test with s-like spin, and for the worst with pure p or d spin, whose a comes from polarisation alone, where there was such a test. Those errors are percentages of the all-electron HSE06 value, and a positive one lies on the side away from zero. With p or d spin, much of r²SCAN's and PBEsol's difference from HSE06 in a is this error in the core's treatment, so b and the atoms' spins compare the functionals more fairly. The field gradients weren't tested in that way. Quadrupole couplings of B, Zn, Ga, Ge and In may be somewhat off. Searching 61 defects again, with three times the random moves, found a lower state at 7 of their 183 stable charges (4%).", "definitions": "Couplings are for H = S·A·I, with the state's whole spin S, and include the sign of the isotope's magnetic moment. The isotropic part a is the contact term. The axial part b is half of the dipolar principal value of largest size, so an axial tensor has a + 2b along its axis and a − b across it. At g = 2, 28.0 MHz splits a line by 1 mT. Vzz is the electric field gradient's principal value of largest size, and η is |Vxx − Vyy|/|Vzz|. In the methods other than HSE06, b and Vzz are from the principal values whose axes lie nearest to HSE06's. An atom's spin is the net spin, in electrons, of all the space that is nearer to it than to any other atom, so a vacancy's is shared among its neighbours. The parts by angular momentum are those within its PAW sphere, which misses much of a diffuse orbital and can take in some of a neighbour's. Places are in Å from the defect's middle. They and the axes are in the Cartesian frame of the primitive cell below. A small v is a vacancy.", "notes": ["The search's lowest state has opposed spins, whose couplings one determinant can't give, so the state with those spins parallel is given by our choice.", "Another state, with Sz = 1/2, was relaxed too, and in HSE06 lies 0.24 eV below this one, so this isn't HSE06's ground state. That one has opposed spins, and so is a mixture of spin states, whose own energies usually lie further apart.", "In PBEsol a level is partly filled, or a filled one lies above an empty one, so there the state isn't a gapped ground state at this spin."], "structure_in_HSE06": {"in_words": "A 4-fold site of Si is empty. A 4-fold site of C is empty. The two empty sites are 1.90 Å apart.", "atoms_as_element_x_y_z_spin": ["Si 0.00 1.80 1.61 0.01", "Si -1.56 -0.90 1.61 0.01", "Si 1.56 -0.90 1.61 0.01", "C 0.00 1.98 -1.66 0.77", "C 1.72 -0.99 -1.66 0.77", "C -1.72 -0.99 -1.66 0.77"]}, "spin_on_all_atoms_by_element": {"HSE06": {"C": 2.81, "Si": 0.19}, "DD-PBE0": {"C": 2.79, "Si": 0.21}, "r²SCAN": {"C": 2.83, "Si": 0.17}, "PBEsol": {"C": 2.71, "Si": 0.29}, "PBEsol on the mesh": {"C": 2.7, "Si": 0.3}}, "isotopes": {"¹³C": {"I": "1/2", "γ/2π_MHz/T": 10.708, "natural_abundance_percent": 1.07, "tests_on_radicals": {"with s-like spin": {"all_electron_a_in_HSE06_MHz": 288, "VASP's_error_percent": {"HSE06": 1, "r²SCAN": 9, "PBEsol": 5}}, "with pure p spin": {"all_electron_a_in_HSE06_MHz": 83.2, "VASP's_error_percent": {"HSE06": 5, "r²SCAN": 40, "PBEsol": 19}}, "VASP's_error_in_b_in_HSE06_percent": 3}}, "²⁹Si": {"I": "1/2", "γ/2π_MHz/T": -8.465, "natural_abundance_percent": 4.6832, "tests_on_radicals": {"with s-like spin": {"all_electron_a_in_HSE06_MHz": -416, "VASP's_error_percent": {"HSE06": 1, "r²SCAN": -5, "PBEsol": 2}}, "with pure p spin": {"all_electron_a_in_HSE06_MHz": -145, "VASP's_error_percent": {"HSE06": 3, "r²SCAN": -15, "PBEsol": 8}}, "VASP's_error_in_b_in_HSE06_percent": -1}}}, "about_the_shells": "No symmetry was imposed on the runs. The approximate point group has those of the crystal's operations that keep the nearby atoms within 0.07 Å (0.2 Å in a flexible network, if its bonds match), and the main spins and their couplings within 15%, in HSE06 or on a mesh if one was run. Spins and tensors are averaged over it, since the supercell and its k-point often have less symmetry than the defect. Where they split like nuclei by more than that, the group found is too low. A shell is the nuclei of one element that lie about as far from the defect's middle and whose principal values match within about 5% of the largest, by symmetry or by chance. Its values are their mean, and its place, neighbours and axis are those of one of them. Only the defect's own atoms, those with the most spin and the most strongly coupled are given, and none that lies nearly as close to the defect's image in the next cell. The values are for one frozen structure, whose spin can be gathered on fewer atoms than ESR finds. A real centre that hops or tunnels between like distortions shows their average, and one on another of the host's sites may differ.", "approximate_point_group": "C3v", "shells": [{"nucleus": "¹³C", "count": 3, "role": "the one with the most spin in HSE06", "place_Å": "-1.72 -0.99 -1.66", "neighbours": "3 Si at 1.84 to 1.85 Å", "spin_on_each_atom": {"HSE06": 0.766, "DD-PBE0": 0.745, "r²SCAN": 0.758, "PBEsol": 0.683, "PBEsol on the mesh": 0.677}, "spin_in_its_sphere_in_HSE06": {"s": 0.027, "p": 0.362}, "isotropic_a_MHz": {"HSE06": 34.9, "DD-PBE0": 32.4, "r²SCAN": 52.6, "PBEsol": 28.1, "PBEsol on the mesh": 29.0}, "core's_part_of_a_in_HSE06_MHz": -24.4, "axial_b_MHz": {"HSE06": 21.3, "DD-PBE0": 20.9, "r²SCAN": 21.6, "PBEsol": 18.8, "PBEsol on the mesh": 18.8}, "principal_values_in_HSE06_MHz": [77.5, 13.8, 13.5], "axis_of_b_in_HSE06": "0.82 0.47 0.32"}, {"nucleus": "²⁹Si", "count": 6, "place_Å": "-3.09 0.01 -0.95", "from_the_nearest_atom_with_the_most_spin_Å": 1.84, "neighbours": "4 C at 1.84 to 1.90 Å", "spin_on_each_atom": {"HSE06": 0.012, "DD-PBE0": 0.013, "r²SCAN": 0.008, "PBEsol": 0.017, "PBEsol on the mesh": 0.017}, "spin_in_its_sphere_in_HSE06": {"s": -0.004, "p": -0.008, "d": 0.012}, "isotropic_a_MHz": {"HSE06": 10.9, "DD-PBE0": 9.95, "r²SCAN": 10.9, "PBEsol": 8.17, "PBEsol on the mesh": 7.74}, "axial_b_MHz": {"HSE06": 0.21, "DD-PBE0": 0.17, "r²SCAN": 0.18, "PBEsol": 0.05, "PBEsol on the mesh": 0.03}, "principal_values_in_HSE06_MHz": [11.3, 10.8, 10.5], "axis_of_b_in_HSE06": "0.85 0.30 0.43"}, {"nucleus": "²⁹Si", "count": 3, "place_Å": "-1.54 -0.89 -3.50", "from_the_nearest_atom_with_the_most_spin_Å": 1.85, "neighbours": "4 C at 1.85 to 1.89 Å", "spin_on_each_atom": {"HSE06": 0.008, "DD-PBE0": 0.009, "r²SCAN": 0.004, "PBEsol": 0.012, "PBEsol on the mesh": 0.012}, "spin_in_its_sphere_in_HSE06": {"s": -0.004, "p": -0.008, "d": 0.011}, "isotropic_a_MHz": {"HSE06": 10.5, "DD-PBE0": 9.64, "r²SCAN": 10.5, "PBEsol": 8.05, "PBEsol on the mesh": 8.18}, "axial_b_MHz": {"HSE06": 0.09, "DD-PBE0": 0.08, "r²SCAN": 0.09, "PBEsol": 0.06, "PBEsol on the mesh": -0.11}, "principal_values_in_HSE06_MHz": [10.7, 10.4, 10.4], "axis_of_b_in_HSE06": "0.84 0.48 0.24"}, {"nucleus": "¹³C", "count": 6, "place_Å": "-4.63 -0.89 -1.58", "from_the_nearest_atom_with_the_most_spin_Å": 2.91, "neighbours": "4 Si at 1.88 to 1.89 Å", "spin_on_each_atom": {"HSE06": 0.043, "DD-PBE0": 0.045, "r²SCAN": 0.046, "PBEsol": 0.051, "PBEsol on the mesh": 0.051}, "spin_in_its_sphere_in_HSE06": {"s": 0.004, "p": 0.024}, "isotropic_a_MHz": {"HSE06": 6.66, "DD-PBE0": 6.36, "r²SCAN": 7.62, "PBEsol": 5.8, "PBEsol on the mesh": 5.75}, "core's_part_of_a_in_HSE06_MHz": -1.56, "axial_b_MHz": {"HSE06": 1.62, "DD-PBE0": 1.68, "r²SCAN": 1.73, "PBEsol": 1.79, "PBEsol on the mesh": 1.79}, "principal_values_in_HSE06_MHz": [9.9, 5.11, 4.97], "axis_of_b_in_HSE06": "0.97 0.21 0.14"}, {"nucleus": "¹³C", "count": 3, "place_Å": "3.09 -1.78 -4.10", "from_the_nearest_atom_with_the_most_spin_Å": 2.91, "neighbours": "4 Si at 1.88 to 1.89 Å", "spin_on_each_atom": {"HSE06": 0.042, "DD-PBE0": 0.044, "r²SCAN": 0.044, "PBEsol": 0.05, "PBEsol on the mesh": 0.047}, "spin_in_its_sphere_in_HSE06": {"s": 0.003, "p": 0.023}, "isotropic_a_MHz": {"HSE06": 5.5, "DD-PBE0": 5.17, "r²SCAN": 6.38, "PBEsol": 4.54, "PBEsol on the mesh": 4.49}, "core's_part_of_a_in_HSE06_MHz": -1.51, "axial_b_MHz": {"HSE06": 1.58, "DD-PBE0": 1.64, "r²SCAN": 1.7, "PBEsol": 1.79, "PBEsol on the mesh": 1.71}, "principal_values_in_HSE06_MHz": [8.65, 3.96, 3.87], "axis_of_b_in_HSE06": "0.67 -0.39 -0.63"}, {"nucleus": "²⁹Si", "count": 3, "place_Å": "0.00 3.55 -5.99", "from_the_nearest_atom_with_the_most_spin_Å": 4.61, "neighbours": "4 C at 1.88 to 1.89 Å", "spin_on_each_atom": {"HSE06": 0.006, "DD-PBE0": 0.007, "r²SCAN": 0.007, "PBEsol": 0.008, "PBEsol on the mesh": 0.007}, "spin_in_its_sphere_in_HSE06": {"s": 0.001, "p": 0.003, "d": 0.001}, "isotropic_a_MHz": {"HSE06": -1.88, "DD-PBE0": -1.92, "r²SCAN": -2.15, "PBEsol": -1.91, "PBEsol on the mesh": -2.08}, "axial_b_MHz": {"HSE06": -0.43, "DD-PBE0": -0.46, "r²SCAN": -0.47, "PBEsol": -0.5, "PBEsol on the mesh": -0.47}, "principal_values_in_HSE06_MHz": [-2.75, -1.5, -1.39], "axis_of_b_in_HSE06": "0.00 0.03 1.00"}, {"nucleus": "²⁹Si", "count": 3, "place_Å": "-1.56 -0.90 1.61", "from_the_nearest_atom_with_the_most_spin_Å": 3.27, "neighbours": "3 C at 1.86 to 1.87 Å", "spin_on_each_atom": {"HSE06": 0.011, "DD-PBE0": 0.013, "r²SCAN": 0.013, "PBEsol": 0.019, "PBEsol on the mesh": 0.022}, "spin_in_its_sphere_in_HSE06": {"p": 0.003}, "isotropic_a_MHz": {"HSE06": -1.15, "DD-PBE0": -1.37, "r²SCAN": -2.03, "PBEsol": -2.21, "PBEsol on the mesh": -2.25}, "axial_b_MHz": {"HSE06": -0.37, "DD-PBE0": -0.42, "r²SCAN": -0.44, "PBEsol": -0.61, "PBEsol on the mesh": -0.68}, "principal_values_in_HSE06_MHz": [-1.89, -0.94, -0.62], "axis_of_b_in_HSE06": "0.75 0.43 -0.51"}, {"nucleus": "²⁹Si", "count": 3, "place_Å": "0.00 -3.55 -3.47", "from_the_nearest_atom_with_the_most_spin_Å": 3.58, "neighbours": "4 C at 1.88 to 1.89 Å", "spin_on_each_atom": {"HSE06": 0.0, "DD-PBE0": 0.001, "r²SCAN": 0.0, "PBEsol": 0.001, "PBEsol on the mesh": 0.001}, "isotropic_a_MHz": {"HSE06": 0.72, "DD-PBE0": 0.68, "r²SCAN": 0.95, "PBEsol": 0.58, "PBEsol on the mesh": 0.69}, "axial_b_MHz": {"HSE06": -0.11, "DD-PBE0": -0.11, "r²SCAN": -0.1, "PBEsol": -0.1, "PBEsol on the mesh": -0.1}, "principal_values_in_HSE06_MHz": [0.92, 0.75, 0.51], "axis_of_b_in_HSE06": "0.00 0.84 0.54"}], "zero_field_splitting": {"about": "It's for H = D(Sz² − S(S+1)/3) + E(Sx² − Sy²), and has only the electrons' magnetic dipole interaction, in one spin-polarised determinant. That leaves out spin–orbit coupling, which matters beside heavier atoms, or where two spins share one atom or a diatomic. It isn't corrected for spin contamination, which can change it by tens of per cent. A D or an E under about 150 MHz can be wholly the supercell's, and where E is near D/3, D's sign means little. Unless symmetry makes it zero, a small E beside a large D is rough, and is given only as a bound. It missed its check against 8 measured centres in diamond, SiC and h-BN: HSE06's median error in D's size was 42%, with 6 too large, and PBEsol's was 23%.", "D_MHz": {"HSE06": 1461, "DD-PBE0": 1378, "r²SCAN": 1518, "PBEsol": 1191}, "size_of_E_MHz": {"HSE06": 0, "DD-PBE0": 0, "r²SCAN": 0, "PBEsol": 0}, "axis_in_HSE06": "0.00 0.00 1.00"}, "agreement_between_methods": {"about": "Each is against HSE06. The overlap is 1 − Σ|s − s′|/Σ(|s| + |s′|) over all atoms, and is 1 where their spins are the same. The counts and the mean are over the shells above that have a principal value of 5 MHz or more in HSE06, and the mean is of the changes' sizes, in the principal value whose axis lies nearest to that of HSE06's largest.", "DD-PBE0": {"overlap_of_the_atoms'_spins": 0.98, "shells_with_the_same_sign_of_a": "5 of 5", "same_strongest_shell": true, "mean_change_in_the_largest_principal_value_percent": 5}, "r²SCAN": {"overlap_of_the_atoms'_spins": 0.98, "shells_with_the_same_sign_of_a": "5 of 5", "same_strongest_shell": true, "mean_change_in_the_largest_principal_value_percent": 10}, "PBEsol": {"overlap_of_the_atoms'_spins": 0.92, "shells_with_the_same_sign_of_a": "5 of 5", "same_strongest_shell": true, "mean_change_in_the_largest_principal_value_percent": 15}}, "host_crystal": {"space_group": "P6_3mc", "primitive_cell_Å": ["3.0779 0.0000 0.0000", "-1.5390 2.6655 0.0000", "0.0000 0.0000 10.0772"], "supercell_matrix": [[0, 4, 0], [2, -1, -1], [-5, -2, 0]], "nearest_image_Å": 12.3}, "run_times": ["a rough start in PBEsol or PBEsol+U, an HSE06 relaxation, and the couplings in HSE06 and then in the three other methods, and in PBEsol on a mesh, in VASP (158 atoms): 3,777 s on 16 vCPUs (AMD EPYC).", "a rough start in PBEsol or PBEsol+U and an HSE06 relaxation of the other state, in VASP (158 atoms): 1,533 s on 16 vCPUs (AMD EPYC)."]}